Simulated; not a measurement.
{"what": "The least recoil energy that knocks F off a surface, as in sputtering and in the ion step of plasma atomic layer etching", "surface": "bare Ge(100), with buckled dimers (p(2×2)), then modified (added F: 10 in the cell, or 7.8 per nm²)", "kick": "It's given to the F atom, along the outward normal.", "series": "Other records change the material, its ending, the modifier, its coverage, the kicked atoms or the angle.", "method": "Born–Oppenheimer molecular dynamics in plane-wave PAW DFT, with r²SCAN in VASP, a cutoff of 400 eV and no dipole correction. It has a shifted 2×2 mesh, Gaussian smearing of 0.08 eV, whose free energy it follows, and the PAW files F, Ge and H.", "search": "The kicked atoms are given one common velocity, and the rest start still, at 0 K. Velocity Verlet moves them on VASP's forces, with no thermostat and a time step that keeps each move under about 0.1 Å. As bonds stretch, the electrons are solved again from spin-polarised starts, and a lower state is taken. A trial near the threshold then goes back to about where that state became the lower. The energy that it still gains is added to the outward motion of the kicked atoms and their ligands. A trial ends once the leading atom has turned back, or has come clear, with whatever it carries, by 2.5 Å more than the covalent radii's sum and at least 4 Å, or by 0.8 Å less once it's over the whole slab and pulled by under 0.2 eV/Å. One that does neither in 1.6 ps or 700 steps, or that nears the slab's next image, counts as not leaving. One that is clear counts as leaving if it has energy to spare. That is its kinetic energy along the normal, less the binding that remains and the numerical drift of the total energy, of which a hot molecule, or one with atoms that weren't kicked, is charged only its rise's share. The binding comes from the slab and the fragment calculated apart, each neutral and as it stands. Kicks are tried until one that takes it off and one that doesn't lie within 6%. That assumes that a stronger kick never does less, which can fail where the atom runs into others or can take them with it. Where that seemed likely, a weaker kick was tried too.", "limits": "This is one site and one direction, and counts only the first flight. What leaves is taken to be neutral, and the electrons stay in their lowest state that was found. Their total spin is free to change, which a real flight may be too quick for, and would then cost more. There are no vibrations, which would spread the threshold, and no spin–orbit coupling, which would lower it for a heavy open-shell atom. It isn't the ion energy at which sputtering begins, since an ion passes on only part of its energy, and that has to be turned outwards.", "check_against_measurements": "Three thresholds in r²SCAN were checked against electron-beam damage. A threshold's largest part is the energy to free an atom, which was checked by 24 elements' cohesive energies, without zero-point or spin–orbit terms. In r²SCAN those are a mean of 0.36 eV (6%) off, and the differences between elements 0.51 eV (25%), of which 94% have the right sign. The three thresholds meet the marks that were set beforehand, but those differences miss theirs, of 20%, so a comparison between elemental solids is rough. Its bonds to other elements weren't checked.", "slab": "F₁₀Ge₅₆H₁₆, over 128 Å². The slab was cut from the bulk crystal, with 7 atomic layers and an H-capped back. The lowest 2 layers and their H are held. Of the surface before its modification: The p(2×2) buckling stands in for the real face's closely related c(4×2). The modified layer is the lowest, in r²SCAN+rVV10 in our DFT code, of those that learned potentials proposed after 8,237 trial structures. A plasma leaves a layer that is less ordered, and often thicker. Its lattice is r²SCAN+rVV10's, from our DFT code. Its free atoms were relaxed in r²SCAN in VASP, to a largest force of 0.04 eV/Å.", "threshold_in_r²SCAN": {"eV": 5.34, "between_eV": [5.142, 5.425], "found": "where the spare energy vanishes, by interpolation", "the_F_leaves_just_above_it_as": "F", "ratio_to_the_frozen_removal_energy": 1.08}, "the_kicked_atoms": {"about": "In r²SCAN, before the kick. Bonds are judged by distance, up to 1.25 times the covalent radii's sum, but none is counted between a compound's cations, and only one for an H on a non-metal. Bader's charges scatter by about 0.1 e between like atoms, and divide a bond between the host's own atoms unreliably.", "kicked_mass_Da": 19.0, "depth_of_the_F_under_the_highest_atom_Å": 0.0, "bonds_to_the_rest_Å": {"F–Ge": [1.74]}, "Bader_charges_e": {"the_kicked_F": -0.64, "mean_of_the_atoms_that_hold_it": {"Ge": 1.21}}, "the_slab's_gap_on_these_k_points_eV": 1.45}, "frozen_removal_energy": {"about": "The energy to take the kicked atoms far away with every atom frozen, theirs and the slab's, as single points on the r²SCAN structure. The slab and the free atoms are each neutral, and each the lowest that a few starting spins led to. The other methods start from r²SCAN's electronic states, and only rVV10 has long-range dispersion. Nothing relaxes, so it's more than a desorption energy.", "eV": {"r²SCAN": 4.97, "r²SCAN+rVV10": 5.01, "PBEsol": 5.26, "RPBE": 4.68, "HSE06": 4.78}, "the_methods": "agree that it costs energy", "spread_eV": 0.59, "spread_%_of_r²SCAN's": 11.8, "moments_in_r²SCAN_μB": {"free F": 1, "the slab that is left": 1.0}}, "trials_in_r²SCAN": [{"kick_eV": 5.142, "outcome": "F comes clear, but would fall back", "after_fs": 108, "steps_calculated": 41, "highest_rise_Å": 2.88, "kinetic_energy_along_the_normal_eV": 0.12, "binding_that_remains_eV": 0.34, "spare_eV": -0.24, "gained_by_changes_of_spin_state_eV": 0.01, "drift_of_the_total_energy_%_of_the_kick": 0.4}, {"kick_eV": 5.425, "outcome": "F leaves", "after_fs": 68, "steps_calculated": 30, "highest_rise_Å": 2.6, "kinetic_energy_along_the_normal_eV": 0.55, "binding_that_remains_eV": 0.4, "spare_eV": 0.1, "gained_by_changes_of_spin_state_eV": 0.01, "drift_of_the_total_energy_%_of_the_kick": 0.7}, {"kick_eV": 7.254, "outcome": "F leaves", "after_fs": 42, "steps_calculated": 34, "highest_rise_Å": 2.59, "kinetic_energy_along_the_normal_eV": 2.52, "binding_that_remains_eV": 0.36, "spare_eV": 2.1, "gained_by_changes_of_spin_state_eV": 0.02, "drift_of_the_total_energy_%_of_the_kick": 0.7}], "the_slowest_flight_that_left": {"about": "In r²SCAN, after the kick of 5.425 eV. The rise, the kinetic energy and the pull are along the normal, for the centre of mass of the kicked atoms with any ligands that hung on them, less any that have broken away. Their moment is that within the PAW spheres, which hold only part of it.", "columns": ["fs", "rise_Å", "kinetic_energy_eV", "the_cell's_potential_energy_eV", "pull_back_eV_per_Å", "moment_μB"], "rows": [[7.7, 0.53, 3.78, 1.64, 3.8, 0.0], [17.56, 1.06, 2.06, 3.24, 2.66, 0.0], [31.03, 1.58, 1.14, 4.07, 1.14, 0.49], [45.42, 2.02, 0.76, 4.43, 0.58, 0.57], [64.99, 2.52, 0.56, 4.66, 0.28, 0.6]], "hardest_pull_eV_per_Å": 3.95, "at_a_rise_of_Å": 0.44, "as_F_comes_clear": {"angle_from_the_normal_deg": 6, "kinetic_energy_of_its_sideways_motion_eV": 0.01, "kinetic_energy_of_the_slab_eV": 0.23, "largest_move_of_an_atom_of_the_slab_Å": 0.43}}, "least_energy_of_a_particle_that_could_give_the_kick": {"about": "By the kinematics of one elastic head-on collision, from the r²SCAN threshold. They hold only for one direct hit from behind the atom, as by an electron that has crossed a thin foil, and aren't thresholds for a plasma's ions.", "an_ion_eV": {"He": 9.29, "Ne": 5.34, "Ar": 6.11, "Kr": 8.86, "Xe": 12.1}, "an_electron_keV": 44.3}, "tests_of_the_method": {"The frozen removal energy in r²SCAN on a Γ-centred 3×3 mesh": {"eV": 4.97, "difference_eV": 0.0, "difference_%": 0.0}}, "structure": {"about": "In Å, with atoms counted from 0.", "cell": [[11.313, 0.0, 0.0], [0.0, 11.313, 0.0], [0.0, 0.0, 24.9]], "symbols": ["Ge", "Ge", "Ge", "Ge", "Ge", "Ge", "Ge", "Ge", "Ge", "Ge", "Ge", "Ge", "Ge", "Ge", "Ge", "Ge", "H", "H", "H", "H", "H", "H", "H", "H", "H", "H", "H", "H", "H", "H", "H", "H", "Ge", "Ge", "Ge", "Ge", "Ge", "Ge", "Ge", "Ge", "Ge", "Ge", "Ge", "Ge", "Ge", "Ge", "Ge", "Ge", "Ge", "Ge", "Ge", "Ge", "F", "F", "F", "Ge", "Ge", "Ge", "Ge", "Ge", "Ge", "Ge", "Ge", "Ge", "Ge", "Ge", "Ge", "Ge", "Ge", "Ge", "Ge", "Ge", "Ge", "Ge", "Ge", "F", "F", "F", "F", "F", "F", "F"], "positions": [[8.485, 5.657, 2.938], [0.0, 8.485, 2.938], [8.485, 0.0, 2.938], [0.0, 2.828, 2.938], [2.828, 5.657, 2.938], [5.657, 8.485, 2.938], [2.828, 0.0, 2.938], [5.657, 2.828, 2.938], [9.899, 4.243, 4.352], [1.414, 7.071, 4.352], [9.899, 9.899, 4.352], [1.414, 1.414, 4.352], [4.243, 4.243, 4.352], [7.071, 7.071, 4.352], [4.243, 9.899, 4.352], [7.071, 1.414, 4.352], [7.63, 4.815, 2.007], [9.34, 6.498, 2.007], [0.842, 9.34, 2.007], [10.472, 7.63, 2.007], [7.648, 10.459, 2.0], [9.322, 0.855, 2.0], [10.459, 1.992, 2.0], [0.855, 3.665, 2.0], [1.992, 4.802, 2.0], [3.665, 6.511, 2.0], [4.802, 7.648, 2.0], [6.511, 9.322, 2.0], [1.974, 10.472, 2.007], [3.683, 0.842, 2.007], [4.815, 1.974, 2.007], [6.498, 3.683, 2.007], [0.003, 5.654, 5.756], [2.855, 8.457, 5.78], [11.296, 0.015, 5.769], [2.826, 2.83, 5.758], [1.421, 4.251, 7.178], [4.243, 7.061, 7.292], [1.424, 9.909, 7.121], [4.237, 1.416, 7.166], [2.818, 5.58, 8.693], [5.685, 8.537, 8.685], [2.797, -0.002, 8.556], [5.656, 2.862, 8.545], [4.139, 4.009, 10.101], [7.146, 7.067, 10.038], [4.276, 10.05, 10.05], [6.92, 1.359, 10.014], [5.572, 5.635, 11.251], [9.019, 7.957, 11.337], [4.99, 0.675, 11.399], [8.33, 2.949, 11.193], [8.594, 8.383, 12.984], [8.883, 2.43, 12.763], [7.136, 4.221, 11.772], [-5.664, 0.006, 5.757], [-2.808, 2.81, 5.774], [5.635, -5.631, 5.774], [-2.836, -2.821, 5.755], [-4.26, -1.418, 7.174], [-1.406, 1.415, 7.263], [-4.252, 4.24, 7.12], [-1.417, -4.238, 7.148], [-2.883, -0.024, 8.643], [0.076, 2.835, 8.657], [-2.85, -5.671, 8.527], [0.01, -2.8, 8.522], [-1.441, -1.476, 10.008], [1.647, 1.557, 10.078], [-1.376, 4.312, 9.981], [1.333, -4.251, 9.994], [0.17, -0.06, 11.168], [3.186, 2.476, 11.875], [-0.508, -5.145, 11.315], [2.858, -2.834, 11.26], [4.235, -4.237, 11.098], [-0.39, 0.393, 12.759], [1.379, -1.356, 11.702], [5.662, 0.043, 12.908], [5.449, 5.752, 12.984], [0.001, -5.65, 12.921], [2.927, -2.989, 12.989]], "held_atoms": [0, 1, 2, 3, 4, 5, 6, 7, 8, 9, 10, 11, 12, 13, 14, 15, 16, 17, 18, 19, 20, 21, 22, 23, 24, 25, 26, 27, 28, 29, 30, 31], "kicked_atoms": [81], "direction_of_the_kick": [0, 0, 1], "moves_of_over_0.2_Å_by_the_end_of_the_trial_at_5.425_eV": {"Ge 74": [0.01, -0.02, 0.43], "F 81": [-0.08, 0.09, 2.6]}}, "run_times": ["r²SCAN relaxation in VASP (82 atoms): 649 s on 32 vCPUs (Intel Xeon).", "single point in VASP (r²SCAN), 7 runs (81 to 82 atoms): 97 to 581 s each on 32 vCPUs (AMD EPYC, Intel Xeon).", "single points of a free atom or molecule in VASP, in several spin states (r²SCAN) (1 atoms): 45 s on 16 vCPUs (AMD EPYC).", "a leg of a r²SCAN trajectory in VASP, 7 runs (82 atoms): 1,234 to 4,812 s each on 32 vCPUs (AMD EPYC).", "single points in VASP (r²SCAN, r²SCAN+rVV10, PBEsol, RPBE), 2 runs (81 to 82 atoms): 239 to 582 s each on 32 vCPUs (AMD EPYC).", "single points of a free atom or molecule in VASP, in several spin states (r²SCAN, r²SCAN+rVV10, PBEsol, RPBE) (1 atoms): 59 s on 16 vCPUs (AMD EPYC).", "r²SCAN single point in VASP, with Bader's charges by critic2 (82 atoms): 118 s on 32 vCPUs (Intel Xeon).", "single points in VASP (r²SCAN, HSE06), 2 runs (81 to 82 atoms): 1,769 to 3,122 s each on 32 vCPUs (AMD EPYC).", "single points of a free atom or molecule in VASP, in several spin states (r²SCAN, HSE06) (1 atoms): 47 s on 16 vCPUs (AMD EPYC)."]}